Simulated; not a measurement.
{"formula": "TiRh", "space_group": "Pm-3m", "property": "surface energy and work function", "of": {"face": "(1 0 0)", "termination": "half a plane of Ti, with Rh at 1.54 Å beneath it as cut"}, "method": {"name": "r²SCAN on a slab", "program": "dft", "known_error": "In our r²SCAN tests, work functions were 0.2 eV too low on average and up to 0.7 (37 faces of 16 crystals), and five elements' mean surface energies within 21% of measurement; compounds' are untested."}, "notes": ["The surface stress is rough: in our test on one face of a metal, it went from 0.8 to 1.9 N/m with the mesh and the thickness.", "The cut leaves half of one plane on each side, and a face that ends in a whole plane can have very different values.", "The cut breaks 41.9 Ti–Rh (2.68 Å), 20.9 Ti–Ti (3.09 Å) and 10.5 Rh–Rh (3.09 Å) bonds per nm², for the two new faces together.", "The slab is bare and stoichiometric. A learned potential (PET-OMat) chose its cut and starting positions, from which r²SCAN relaxed it. A reconstruction may have been missed, and no other thickness was tried.", "The remaining notes are on the crystal's structure and ground state.", "A real form can lie above another if it is made at high pressure or temperature. DFT can also misrank two forms, as r²SCAN puts rutile above anatase, and hcp Co above bcc."], "values": {"surface_energy_J_per_m2": 2.41, "work_function_eV": 3.37, "tensile_surface_stress_averaged_over_directions_N_per_m": 1.3, "outer_atoms_move_out_from_slab_middle_A": {"Ti": -0.28}}, "structure": {"cell": {"a": 3.09}, "sites": [["Ti", "1a", 0, 0, 0], ["Rh", "1b", 0.5, 0.5, 0.5]], "relaxed_in": "r²SCAN", "starting_structure": "a calculated one from the Materials Project", "slab": {"atoms": 20, "thickness_A": 15.5, "surface_cell": {"a": 3.09, "b": 6.18, "gamma": 90.0}}}, "ground_state": {"method": "r²SCAN", "program": "dft", "energy_above_hull_meV_per_atom": 46, "magnetic_order": "none"}, "notes_on_the_results": {"notes": ["Another cut of this face gives 2.37 J/m², as the mean of its two sides.", "Another cut of this face gives 2.27 J/m².", "The remaining notes are on the crystal's structure and ground state.", "The crystal lies 46 meV per atom above another structure of this formula, one built by analogy with a form of ZrRh, in space group Cmcm."]}, "run_times": {"this_property": ["The learned potential PET-OMat, first guess at the structure, which DFT may not use (2 atoms): 6 s on 4 vCPUs (AMD EPYC).", "The learned potential PET-OMat, screening and relaxations of candidate slabs, 3 runs (at most 112 atoms): from 15 s (1 face) to 49 s (7 faces) on 16 vCPUs (AMD EPYC), summing to 80 s.", "r²SCAN relaxation in a fixed cell, 7 runs (cell with vacuum): from 11 s (10 atoms, 144 k-points, 6 steps) to 32 s (36 atoms, 45 k-points, 5 steps) on 16 vCPUs, summing to 2.5 min.", "r²SCAN single point, 6 runs (cell with vacuum): from 18 s (20 atoms, 169 k-points) to 3.3 min (36 atoms, 104 k-points) on 16 vCPUs, summing to 5.5 min.", "r²SCAN single point, 7 runs: from 9 s (2 atoms, 6,804 k-points) to 45 s (4 atoms, 3,848 k-points) on 4 vCPUs, summing to 2.4 min.", "Together these used 2.7 vCPU-hours.", "These runs were for 7 cuts of its faces together."]}}